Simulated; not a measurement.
{"what": "Modifying a surface, as before an etch: added HCl, on GaN(0001), with NH₂ on three in four of the top Ga atoms and NH₃ on the rest", "coverage": "6 HCl molecules in the cell, which is 5.7 per nm², or 1/2 for each (1×1) cell of the unreconstructed face", "series": "The coverage changes, through 1, 2, 4, 6 and 8 in the cell.", "method": "Plane-wave PAW DFT in our DFT code, with a smooth cutoff centred on 570 eV, a Γ-centred 2×2 mesh, a dipole correction, and Gaussian smearing of 0.02 eV, extrapolated to zero. Slabs and gases were relaxed in r²SCAN+rVV10. RPBE, rev-vdW-DF2 and HSE06 are single points on the r²SCAN+rVV10 structures and lattice, and of those only rev-vdW-DF2 has dispersion. The cell keeps the untreated lattice, so a modified layer can be strained. Energies have no zero-point, thermal or spin–orbit terms, and none is a barrier. Each slab's energy had a search for lower electronic states, spin-polarised ones included (a lighter one in HSE06). Each gas is the lowest of a few shapes, in each functional's own lowest spin, which needn't be the measured ground state.", "starting_surface": "Ga₄₈H₃₆N₆₀, over 104.9 Å². The slab was cut from the bulk crystal, with 4 bilayers, and H on three in four of the back's N atoms, which fills its bands. The lowest 2 bilayers and those H are held. The best arrangements from annealing with the learned potential PET-MAD-S were at most 0.01 eV lower in DFT. The slab is undoped, so the field of the crystal's spontaneous polarisation isn't screened by carriers.", "search": "Basin hopping with short anneals, on the learned potentials PET-MAD-XS and PET-MAD-S (1.6), which have no spin, tried 17,098 structures, with the added atoms on the surface, in its bonds and beneath it. From the lowest, 400 more were tried on another learned potential. The lowest structures on like materials, at a neighbouring coverage (after a further search) and with other added elements were also tried here, first on a learned potential. The surface's own atoms could move, but none was added or lost. A structure didn't count if a molecule had come off (but for a hydride that hydrogen bonds hold), if two like added atoms had bonded, if one lay among the held atoms, or if it stood over 6 Å above the starting top. DFT calculated 20 of them and relaxed 15, with PET-MAD-S choosing the optimiser's steps. The lowest in this cell needn't be the real surface's form, nor one that it can reach.", "known_errors": "This surface's values haven't been checked against measurements. On elemental metals, r²SCAN+rVV10 overbound 14 measured adatoms by a mean 12% of their bonds (0.41 eV), and RPBE erred by 5%. Against nine measured enthalpies of reactions among main-group gases, the bare electronic energies were off by a mean 2% (0.16 eV) in r²SCAN+rVV10, 8% in RPBE, 5% in rev-vdW-DF2 and 2% in HSE06. Against four of tungsten's fluorides, which also lack spin–orbit coupling, r²SCAN+rVV10 overbound by a mean 7% (0.9 eV). Removal energies haven't been checked against measurements, and aren't etch rates. They can jump by several eV between coverages, with how well the hole heals. Of about 1,600 whose remaining atoms another calculation also reached, a fifth were over 10% lower with the rest in its lowest known form. RPBE's removal energies can be far below the others'. In one test each on Si, TiN and HfO₂, relaxing the slabs in RPBE at its own volume raised them by 1, 5 and 19% (up to 0.65 eV), which closed under a fifth of that difference. A second search, twice as hard and from another seed, ended over 0.05 eV a cell above or below the first in 3 of 78 plain overlayers, and in 33 of 76 rebuilt layers. Those 33 differed by a median 3% of the mean reaction energy (0.04 eV), and four by over 10%. On the same structures and one k-point, VASP differed from our DFT code by a mean 0.7% in both 173 reaction energies (0.01 eV) and 100 removal energies (0.03 eV). Lower structures can still have been missed. A rebuilt layer's shift of levels depends on the structure that its search ended in, which all the methods share. In 76 such layers a second search moved it by a mean 22% (0.24 eV) in r²SCAN+rVV10, and by up to 2 eV, with a change of sign. It moved 78 plain overlayers' shifts by a mean 4%, and seven of those by 0.05 to 0.5 eV.", "lowest_structure_in_r²SCAN+rVV10": "Back bonds broken in the cell: 9. Added atoms that lie beneath a neighbour, other than H on N, O or a halogen: 0. Atoms other than H, N, O, S and halogens that lie over 1.2 Å from the starting places that they best match: 3 Ga (up to 4.5 Å; 3 lifted by over 1.5 Å, and at most 2.6). Still whole: 0 of the 6 HCl. New bonds to the starting surface's terminal groups aren't counted, though those can take part.", "reaction_energies_eV (negative is downhill)": [{"reaction": "HCl(g) → HCl(surface, split or whole)", "mean_from_the_starting_surface": {"r²SCAN+rVV10": -1.61, "RPBE": -1.15, "rev-vdW-DF2": -1.5, "HSE06": -1.43}, "methods_on_its_sign": "they agree", "mean_from_4_to_6_in_the_cell": {"r²SCAN+rVV10": -1.72, "RPBE": -1.24, "rev-vdW-DF2": -1.6, "HSE06": -1.53}}], "taking_off_an_atom": {"about": "The energy to take one atom of the surface into the gas, alone or with ligands from within 5 Å. PET-MAD-S ranked up to 12 unlike atoms that have enough within that reach, mostly with only their own and the nearest others, and DFT relaxed what the easiest of those left behind. That had no further search, so each value is an upper bound on its reaction's energy in this cell. A lone atom was taken from a modified site. Bonds and moves are net changes, since a like atom can drop into the hole. Only these products were tried.", "from_this_surface": [{"leaves_as": "GaCl₃(g)", "its_unpaired_electrons_in_r²SCAN+rVV10": 0, "energy_eV": {"r²SCAN+rVV10": 3.99, "RPBE": 1.12, "rev-vdW-DF2": 3.49, "HSE06": 2.66}, "methods_on_the_sign": "they agree", "bonds_cut": {"Ga–N": 4}, "its_ligands": "It had none of its 3 ligands, and took 3 from other atoms.", "atoms_tried": 1, "largest_move_of_the_rest_Å": 2.92}, {"leaves_as": "NH₃(g)", "its_unpaired_electrons_in_r²SCAN+rVV10": 0, "energy_eV": {"r²SCAN+rVV10": 2.02, "RPBE": 0.76, "rev-vdW-DF2": 1.83, "HSE06": 1.45}, "methods_on_the_sign": "they agree", "bonds_cut": {"Ga–N": 2, "N–H": 1}, "net_bonds_gained_by_the_rest": {"Ga–Cl": 2}, "its_ligands": "It had 2 of its 3 ligands, and took 1 from other atoms.", "atoms_tried": 11, "largest_move_of_the_rest_Å": 3.07}]}, "the_modified_layer": {"about": "All in r²SCAN+rVV10, as means over each group. For the surface's own atoms, two numbers are the values before and after the modification. Bonds are judged by distance. A back bond joins two of the starting surface's atoms, other than H and terminal groups, and counts as broken once it's 25% longer or another atom has gone into it. ICOHP (more negative for a stronger covalent bond, and not a bond energy) and the bond order ICOBI come from our DFT code's own, still provisional projection, and compare only between bonds of the same elements. Bader's charges are left out where their basins are in doubt. Löwdin's depend on the projection, and show only trends.", "added_atoms": [{"atoms": "6 Cl, held by hydrogen bonds alone", "Bader_charge_e": -0.79, "Löwdin_charge_e": -0.64}, {"atoms": "6 H, bonded to 1 N", "height_over_those_Å": 0.33, "Bader_charge_e": 0.39, "Löwdin_charge_e": 0.3, "H–N": {"length_Å": 1.022, "ICOHP_eV": -9.32, "ICOBI": 0.83}}], "lowest_and_highest_added_atom_over_the_starting_top_Å": [-2.78, 2.13], "mean_distance_to_the_nearest_like_added_atom_Å": {"H": 1.73, "Cl": 4.01}, "the_surface's_atoms": [{"atoms": "6 N, bonded to 1 H of the added atoms", "rise_Å": 0.0, "Bader_charge_e": [-1.66, -1.5], "change_of_Löwdin_charge_e": 0.04, "back_bonds_an_atom": {"before": 4.0, "kept": 3.0, "broken": 1.0}, "kept_back_bonds": {"to": "Ga", "length_Å": [1.94, 1.947], "ICOHP_eV": [-5.78, -5.56], "ICOBI": [0.678, 0.646]}}], "broken_back_bonds_in_the_cell": 9, "held_by_hydrogen_bonds_alone": {"Cl⁻": 6}}, "levels_eV": {"about": "The edges are the highest filled and lowest empty levels on the mesh, from the vacuum over the top face. The whole slab's are often states of its untreated back, so the upper half's take only levels with a third or more of their weight above about the starting slab's middle, and can jump by 1 eV or more as a level crosses that share. They are a thin slab's, which may be surface states, and aren't the bulk's ionisation energy or electron affinity.", "edges": {"r²SCAN+rVV10": {"before": {"whole_slab": [-5.29, -2.61], "upper_half": [-5.29, -1.78]}, "after": {"whole_slab": [-6.16, -3.85], "upper_half": [-6.16, -2.94]}}, "HSE06": {"before": {"whole_slab": [-5.84, -2.39], "upper_half": [-5.84, -1.61]}, "after": {"whole_slab": [-6.76, -3.67], "upper_half": [-6.76, -2.79]}}}, "rise_of_the_vacuum_level_over_the_held_atoms'_potential": {"r²SCAN+rVV10": 1.26, "RPBE": 1.28, "rev-vdW-DF2": 1.21, "HSE06": 1.3}}, "other_structures": {"others_that_r²SCAN+rVV10_relaxed_to_within_0.01_to_0.2_eV_a_cell": 5}, "structure": {"about": "Relaxed in r²SCAN+rVV10, in Cartesian Å, and without its 57 deepest atoms.", "cell": [[11.006, 0.0, 0.0], [-5.503, 9.531, 0.0], [0.0, 0.0, 31.0]], "added": ["Cl 5.21 0.00 15.96", "Cl 0.12 2.95 15.96", "Cl 5.62 6.60 15.96", "Cl 1.85 6.35 14.20", "Cl 7.36 3.17 14.16", "Cl -3.66 9.52 13.98", "H 6.76 2.44 11.06", "H 2.76 6.48 11.06", "H 8.26 3.30 11.06", "H 2.77 0.12 11.06", "H -4.24 8.79 11.06", "H 1.26 5.62 11.05"], "others": ["H 3.92 3.64 16.51", "H -1.58 5.87 16.51", "H 3.12 9.52 16.50", "H -1.55 7.52 16.23", "H 10.03 0.84 16.22", "H -3.01 6.68 16.22", "H 4.53 8.68 16.22", "H 2.48 2.84 16.22", "H 3.95 2.00 16.22", "N -2.01 6.63 15.98", "N 3.99 9.53 15.97", "N 3.49 2.89 15.97", "Ga 3.63 3.15 14.04", "Ga -1.85 6.40 14.04", "Ga 9.21 0.00 14.04", "H 4.51 5.43 13.91", "H 1.29 9.13 13.91", "H -0.29 4.52 13.89", "H -0.91 8.62 13.89", "H 1.24 2.86 13.88", "H 5.16 7.61 13.87", "H 6.78 5.95 13.85", "H -1.01 2.27 13.85", "H 5.21 1.33 13.84", "H 5.65 4.31 13.59", "H -1.84 4.08 13.58", "H 7.20 1.15 13.57", "H 0.16 1.19 13.51", "H 0.18 7.47 13.51", "H 3.68 0.86 13.50", "H 3.62 7.24 13.50", "H -3.85 7.50 13.50", "H 1.71 4.37 13.49", "N 4.69 4.59 13.36", "N 7.43 0.17 13.35", "N -1.11 4.78 13.34", "N -0.78 7.79 13.30", "N 1.90 3.38 13.29", "N -0.81 1.45 13.28", "N 4.38 7.91 13.28", "N -3.60 6.52 13.28", "N 4.40 1.58 13.28", "Ga 1.82 9.47 11.37", "Ga -0.93 4.79 11.37", "Ga 4.64 4.74 11.37", "Ga 1.81 3.12 11.34", "Ga 4.58 7.96 11.34", "Ga -0.86 7.93 11.34", "Ga 7.32 6.29 11.34", "Ga 4.57 1.61 11.33", "Ga -0.86 1.57 11.33", "N 0.91 7.97 10.74", "N -1.84 6.37 10.74", "N 3.66 3.19 10.74", "N 9.16 0.01 10.74", "N 6.40 4.79 10.74", "N 6.39 1.55 10.73", "N -1.78 3.19 10.73", "N 0.87 4.73 10.73", "N 3.72 6.35 10.73", "N 0.90 1.62 10.72", "N 6.38 7.90 10.72", "N 3.72 0.00 10.71", "Ga 0.93 7.94 8.85", "Ga 6.42 4.76 8.85", "Ga 0.92 1.59 8.83", "Ga -1.84 6.36 8.78", "Ga 3.67 3.19 8.78", "Ga 9.17 0.00 8.78", "Ga 6.43 1.59 8.77", "Ga 0.92 4.77 8.77", "Ga 3.66 6.34 8.76", "Ga 9.17 3.17 8.76", "Ga -4.58 7.95 8.76", "Ga -1.84 9.52 8.76", "N 4.58 1.59 8.15", "N 4.58 7.94 8.15", "N 1.83 6.36 8.14", "N 7.33 3.18 8.14", "N -0.92 4.77 8.14", "N 7.34 6.35 8.14", "N -0.91 7.94 8.14", "N 1.83 0.00 8.14", "N -0.92 1.59 8.14", "N 1.83 3.18 8.14", "N 4.59 4.76 8.14", "N 7.34 0.00 8.14"]}, "run_times": ["r²SCAN+rVV10 relaxation of the starting surface in our DFT code, with other functionals' single points (144 atoms): 469 s on 16 vCPUs (AMD EPYC).", "r²SCAN+rVV10 relaxations of a gas in our DFT code, with other functionals' single points, 3 runs (2 to 4 atoms): 56 to 291 s each on 8 vCPUs (AMD EPYC).", "relaxations with the treatment undone, on the learned potential PET-MAD-S (1.6): 27 s on 16 vCPUs (AMD EPYC 9755).", "HSE06 single points in our DFT code, from r²SCAN+rVV10's states, 2 runs (144 to 156 atoms): 39 to 91 s each on one H100.", "basin hopping on the learned potentials PET-MAD-XS and PET-MAD-S (1.6), 5 runs (156 atoms): 6,322 to 11,810 s each on 16 vCPUs (AMD EPYC, Intel Xeon).", "random changes to structures, with no calculation, 2 runs: 8 to 9 s each on 4 vCPUs (AMD EPYC).", "relaxations with a learned potential, and not DFT, 8 runs (156 atoms): 1 to 49 s each on one shared H100.", "r²SCAN+rVV10 relaxations of a coverage's candidates in our DFT code, with other functionals' single points (156 atoms): 8,065 s on 16 vCPUs (Intel Xeon).", "r²SCAN+rVV10 relaxations of the surfaces that products leave behind, in our DFT code, with other functionals' single points, 2 runs (152 atoms): 1,081 to 1,786 s each on 16 vCPUs (AMD EPYC, Intel Xeon 6975P-C)."]}